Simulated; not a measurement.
{"formula": "Y3Cu2Ga3", "space_group": "Cmcm", "property": "orbital make-up of the electronic states", "method": {"name": "r²SCAN, with Löwdin's projections of the states", "program": "our DFT code", "known_error": "In our tests on 61 crystals, our DFT code and VASP agreed within 0.05 eV on a centre and 1 point on a share nine times in ten, but another choice of orbitals often changes a share by 10 to 60% of itself, and typically moves a centre by 0.1 eV, or by 0.3 for an early metal's d and 0.7 for a metal's p."}, "notes": ["Our DFT code projects the states on free atoms' orbitals, made orthogonal by Löwdin's method, and our own script averages over energy, so counts and shares are approximate.", "A shell's centre is the mean energy of the middle 80% of its filled states, over all its element's atoms, and its marks are the means around their 10% and 90% points. Its count includes its share of the bonds, so a formally empty shell has one too.", "Energies are from the Fermi level, and states are counted down to −12 eV, or −17 for Y 4d, Ga 4s and Ga 4p. A shell may have gaps between its marks, so its centre is a mean and needn't be a level. Weight in a distant band can pull a mark far out, and the centre too.", "Densities of states are of both spins, and are converged to about 5%, except beside narrow peaks and in dips. Those at the Fermi level are averaged over about 0.1 eV, so beside a steep edge they take in its tail.", "The rest of the states lies in shells that aren't named, such as most elements' outer s, or in no orbital, as between the atoms. Most metals' empty p shells aren't projected on, so their neighbours' counts and shares take in part of that weight.", "The d shell of Y is wide enough to take in part of the neighbours' states, so its weight in the filled states and at the Fermi level can be too high."], "values": {"filled_shells": {"Y 4d": {"electrons_per_atom": 2.0, "centre_eV": -2.05, "lower_mark_eV": -6.1, "upper_mark_eV": -0.3}, "Cu 3d": {"electrons_per_atom": 9.7, "centre_eV": -3.21, "lower_mark_eV": -3.7, "upper_mark_eV": -2.6}, "Ga 4s": {"electrons_per_atom": 1.2, "centre_eV": -6.38, "lower_mark_eV": -8.2, "upper_mark_eV": -2.5}, "Ga 4p": {"electrons_per_atom": 2.6, "centre_eV": -2.0, "lower_mark_eV": -5.1, "upper_mark_eV": -0.3}}, "states_at_the_fermi_level_per_eV_per_atom": 0.52, "mean_states_per_eV_per_atom_in_ranges_from_the_fermi_level": {"−1.5 to 0 eV": 0.67, "−0.3 to 0 eV": 0.64, "0 to 0.3 eV": 0.41, "0 to 1.5 eV": 0.5}, "shares_at_the_fermi_level_percent": {"Y 4d": 48, "Ga 4p": 37, "Cu 3d": 5, "Ga 4s": 2, "the rest": 7}, "states_at_the_fermi_level_per_eV_per_atom_of_its_element": {"Y 4d": 0.68, "Cu 3d": 0.11, "Ga 4s": 0.024, "Ga 4p": 0.52}}, "structure": {"cell": {"a": 4.3, "b": 10.325, "c": 14.449}, "sites": [["Y", "4c", 0, 0.1266, 0.25], ["Y", "8f", 0, 0.4024, 0.1067], ["Cu", "8f", 0, 0.3013, 0.6004], ["Ga", "4c", 0, 0.8331, 0.25], ["Ga", "8f", 0, 0.1154, 0.0395]], "relaxed_in": "r²SCAN", "starting_structure": "a calculated one from the Alexandria database"}, "ground_state": {"method": "r²SCAN", "program": "our DFT code", "energy_above_hull_meV_per_atom": 17, "magnetic_order": "none"}, "notes_on_the_results": {"notes": ["Within 1.5 eV of the Fermi level the density of states, per eV and atom and averaged over about 0.1 eV, is highest (0.87) at +0.65 eV. It stays above half of that from +0.43 to +1.08 eV. Within 1.5 eV of the Fermi level it is lowest (0.24) at +1.35 eV."]}, "run_times": {"this_property": ["Our DFT code, r²SCAN single point with density of states (16 atoms, 243 k-points, 1,445-point k-mesh for the density of states): 52 s on 16 vCPUs (AMD EPYC)."]}}